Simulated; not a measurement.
{"formula": "Ce2AuP2O", "space_group": "P-1", "property": "lattice thermal conductivity", "of": {"temperature_K": 600}, "method": {"name": "the phonons' Boltzmann equation with three-phonon, four-phonon and isotope scattering but none by electrons or spins, and wave-like tunnelling between branches, on forces from r²SCAN", "program": "The DFT code, phono3py 4.13 and FourPhonon 1.3, with our own scripts for the force constants", "known_error": "In our test of r²SCAN near 300 K on 7 crystals with such strongly damped phonons, it was typically a factor of 1.4 from the measured value, and mostly too low. None of those was a metal or a magnet, or held hydrogen."}, "notes": ["The conductivity is a mean over directions, for the perfect lattice as it is at 0 K, whether or not that survives to this temperature.", "The force constants were fitted to the forces in 68 randomly displaced supercells, without the long-range forces of Born charges, for which the crystal's gap in r²SCAN is too narrow.", "The forces are those of the ferromagnetic state that was calculated, at 0 K. Heat that the spins carry is left out, and so is their scattering of phonons. That scattering would lower the lattice's part, above all where the spins are disordered. In our test at 300 K, MnF₂, MnO and MnTe, and NiO and Fe₂O₃ with a U, came out at 0.7 to 1.4 times their measured conductivities, but Cr₂O₃ at 3.4 times.", "The strongest bonds set the cubic forces' share, which says little of a loosely held atom.", "The carriers' medians are weighted by the heat that each mode carries, and that of the free path needn't be the product of the other two. These medians follow whichever modes still carry the heat, so more scattering can raise them.", "The carriers' speed along a direction is only its part that way, and the figures that name no direction are of the mean.", "Branches are counted from the lowest at each wavevector.", "The phonons' mesh has 735 wavevectors, and a listed mode's share of the heat is that of all its equivalent wavevectors together. The modes nearest Γ also stand for the longer waves that the mesh misses, so their shares, and those of the lowest frequencies, depend on the mesh.", "Tunnelling between branches is in the conductivity, and is left out of the shares of the heat and of the medians.", "As calculated, the crystal has no gap, or one of under 0.1 eV. Heat that electrons carry, which is most of a good metal's, is left out, and so is their scattering of phonons.", "An element's sites are numbered in the order in which the structure lists them.", "The heat capacity and the diffusivity too are the vibrations' alone.", "Wavevectors q are in the reciprocal axes of the conventional cell.", "The values leave out spin–orbit coupling.", "The remaining notes are on the crystal's structure and ground state.", "r²SCAN leaves the 4f electron of trivalent Ce at the Fermi level, which can make an insulator a metal. A partly filled 4f shell has several states in r²SCAN, and a calculation can end in one that is up to 0.1 eV per atom above the lowest.", "Beside the open 4f shell of trivalent Ce, Eu or Yb, the gap in r²SCAN usually opens at the 4f levels, and was 4 to 8 times too narrow in our tests on five oxides.", "r²SCAN can choose the wrong magnetic order, or give one to a crystal that really has none."], "caution": "Some of these results are doubtful; see the notes after them.", "structure": {"cell": {"a": 4.242, "b": 7.897, "c": 7.942, "alpha": 77.72, "beta": 75.15, "gamma": 75.28}, "sites": [["Ce", "2i", 0.1356, 0.1863, 0.0464], ["Ce", "2i", 0.1827, 0.7654, 0.3848], ["Au", "2i", 0.404, 0.3724, 0.2949], ["P", "2i", 0.1519, 0.4745, 0.7332], ["P", "2i", 0.4265, 0.954, 0.6429], ["O", "2i", 0.274, 0.8718, 0.0764]], "relaxed_in": "r²SCAN", "starting_structure": "a measured one from the Crystallography Open Database"}, "values": {"conductivity_W_per_m_K": 1.4, "conductivity_by_axis_W_per_m_K": {"a": 2.1, "b": 1.3, "c": 1.0}, "principal_conductivities_W_per_m_K": [0.87, 1.3, 2.1], "isotopically_pure_conductivity_W_per_m_K": 1.4, "conductivity_in_100_nm_grains_W_per_m_K": 1.1, "conductivity_by_axis_within_one_100_nm_grain_W_per_m_K": {"a": 1.7, "b": 0.94, "c": 0.79}, "frequency_below_which_heat_is_carried_in_100_nm_grains_cm-1": {"50%": 43, "90%": 122}, "percent_of_heat_by_the_lowest_three_branches_in_100_nm_grains": 68, "lattice_thermal_diffusivity_mm2_per_s": 0.72, "isochoric_heat_capacity_MJ_per_m3_K": 1.98, "heat_carriers": {"median_free_path_nm": 23, "median_speed_km_per_s": 2.0, "median_lifetime_ps": 9.4, "percent_of_heat_capacity_that_carries_half_the_heat": 0.53}, "heat_carriers_along_the_best_direction": {"median_speed_km_per_s": 1.5, "median_lifetime_ps": 7.5, "percent_of_heat_capacity_that_carries_half_the_heat": 0.62}, "heat_carriers_along_the_worst_direction": {"median_speed_km_per_s": 1.3, "median_lifetime_ps": 10, "percent_of_heat_capacity_that_carries_half_the_heat": 0.26}, "frequency_below_which_heat_is_carried_cm-1": {"50%": 34, "90%": 105}, "percent_of_heat_by_frequency_cm-1": {"0 to 20": 14, "20 to 40": 44, "40 to 60": 19, "60 to 80": 8, "80 to 100": 4, "100 to 120": 3, "120 to 140": 2, "140 to 160": 1, "over 160": 5}, "percent_of_heat_by_branch": {"1": 24, "2": 26, "3": 26, "4": 2, "5": 2, "6": 2, "7 to 36": 17}, "modes_that_carry_the_most_heat": [{"branch": 3, "at": "q = (1/15, 0, 0)", "equivalent_wavevectors": 2, "frequency_cm-1": 26, "speed_km_per_s": 4.5, "lifetime_ps": 31, "percent_of_heat": 3.7}, {"branch": 3, "at": "q = (0, 1/7, 0)", "equivalent_wavevectors": 2, "frequency_cm-1": 30, "speed_km_per_s": 4.5, "lifetime_ps": 25, "percent_of_heat": 3.5}, {"branch": 2, "at": "q = (1/15, 0, 0)", "equivalent_wavevectors": 2, "frequency_cm-1": 15, "speed_km_per_s": 2.6, "lifetime_ps": 62, "percent_of_heat": 2.5}, {"branch": 3, "at": "q = (1/15, 0, 1/7)", "equivalent_wavevectors": 2, "frequency_cm-1": 32, "speed_km_per_s": 4.2, "lifetime_ps": 21, "percent_of_heat": 2.3}, {"branch": 3, "at": "q = (1/15, 1/7, 0)", "equivalent_wavevectors": 2, "frequency_cm-1": 34, "speed_km_per_s": 4.2, "lifetime_ps": 19, "percent_of_heat": 2.1}, {"branch": 3, "at": "q = (0, 0, 1/7)", "equivalent_wavevectors": 2, "frequency_cm-1": 24, "speed_km_per_s": 3.5, "lifetime_ps": 24, "percent_of_heat": 2.0}, {"branch": 3, "at": "q = (0, 1/7, 1/7)", "equivalent_wavevectors": 2, "frequency_cm-1": 31, "speed_km_per_s": 4.0, "lifetime_ps": 18, "percent_of_heat": 1.8}, {"branch": 1, "at": "q = (0, 1/7, 0)", "equivalent_wavevectors": 2, "frequency_cm-1": 12, "speed_km_per_s": 2.2, "lifetime_ps": 49, "percent_of_heat": 1.6}], "heat_capacity_weighted_anharmonic_linewidth_percent_of_frequency": 4.6, "cubic_forces_at_classical_thermal_displacements_percent_of_harmonic": 28, "four_phonon_percent_of_heat_carrying_phonons_scattering": 11, "tunnelling_percent_of_conductivity": 11}, "ground_state": {"method": "r²SCAN", "program": "dft", "energy_above_hull_meV_per_atom": 0, "magnetic_order": "ferromagnetic", "kind_of_order_is_decided_in_this_method": false}, "notes_on_the_results": {"notes": ["The direction of the lowest principal value lies 25° from c.", "The conductivity would be 12% higher without four-phonon scattering, and 2% lower in the relaxation-time approximation.", "Our own correction for the longest sound waves, which phono3py's mesh samples poorly, gives 14% of the conductivity.", "The grains' walls are taken to scatter every phonon. The conductivity in grains includes 0.16 W/(m K) of tunnelling, which was calculated again with the walls' scattering added to the modes' widths. The values by axis within one grain include tunnelling.", "Tunnelling isn't calculated again for the mean values without four-phonon scattering and with one isotope of each element, but is held at 0.15 W/(m K).", "By the fitted force constants, the lowest optical mode at Γ is 57 cm⁻¹, moving the atoms mostly along a, with 76% of its kinetic energy on Au and 15% on Ce (13% on Ce2); and the lowest mode of the waves that double the cell, at q = (0, 0, 1/2), is 28 cm⁻¹, with 56% of its kinetic energy on Ce (44% on Ce1 and 12% on Ce2) and 36% on Au. Under 40 cm⁻¹ the fit can be off by tens of cm⁻¹, and can hide a weak instability. A mode can be low because its atoms are heavy, so these shares needn't show which atom is held most loosely.", "At 600 K its phonons are strongly damped. Heat then also shifts their frequencies, which is left out, and can change the value by a third or more.", "The fitted force constants give no imaginary phonon.", "Its harmonic spectrum, by frozen waves, isn't settled, since shifts of the atoms by about 0.003 Å changed the energy or the moments by more than harmonic forces allow. So its stability isn't known, and the same may have spoilt the numbers here.", "The remaining notes are on the crystal's structure and ground state.", "The crystal's relaxation began in space group C2/m with 12 atoms in the primitive cell, and didn't keep that symmetry.", "The magnetic order is undecided, since an order that lay near or below parallel spins in rougher runs has no final run on this structure."]}, "run_times": {"this_property": ["Drawing of randomly displaced supercells: 2 s on 4 vCPUs (AMD EPYC).", "r²SCAN single point, 72 runs (spin-polarised): from 4.8 min (72 atoms, 12 k-points) to 61 min (120 atoms, 20 k-points) on 16 vCPUs (AMD EPYC), summing to 26 h.", "r²SCAN single point (120 atoms, 16 k-points, spin-polarised): 23 min on 32 vCPUs (AMD EPYC).", "r²SCAN single point, with its SCF unconverged, 2 runs (120 atoms, 16 k-points, spin-polarised): 2.3 to 2.8 h each on 32 vCPUs (AMD EPYC).", "r²SCAN single point, out of memory (120 atoms, 16 k-points, spin-polarised): 3 s on 32 vCPUs (AMD EPYC).", "phono3py and FourPhonon, phonon Boltzmann transport with three-phonon scattering and randomly sampled four-phonon processes, after a fit of force constants to given forces (12 atoms, 735 three-phonon q-points): 7.5 min on 16 vCPUs (Intel Xeon).", "Together these used 587 vCPU-hours."]}}